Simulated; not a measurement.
{"formula": "Ni3InAs", "space_group": "Pmmn", "property": "orbital make-up of the electronic states", "method": {"name": "r²SCAN, with Löwdin's projections of the states", "program": "our DFT code", "known_error": "In our tests on 61 crystals, our DFT code and VASP agreed within 0.05 eV on a centre and 1 point on a share nine times in ten, but another choice of orbitals often changes a share by 10 to 60% of itself, and typically moves a centre by 0.1 eV, or by 0.3 for an early metal's d and 0.7 for a metal's p."}, "notes": ["Our DFT code projects the states on free atoms' orbitals, made orthogonal by Löwdin's method, and our own script averages over energy, so counts and shares are approximate.", "A shell's centre is the mean energy of the middle 80% of its filled states, over all its element's atoms, and its marks are the means around their 10% and 90% points. Its count includes its share of the bonds, so a formally empty shell has one too.", "Energies are from the Fermi level, and states are counted down to −12 eV, or −17 for In 5s, In 5p, As 4s and As 4p. A shell may have gaps between its marks, so its centre is a mean and needn't be a level. Weight in a distant band can pull a mark far out, and the centre too.", "Densities of states are of both spins, and are converged to about 5%, except beside narrow peaks and in dips. Those at the Fermi level are averaged over about 0.1 eV, so beside a steep edge they take in its tail.", "The rest of the states lies in shells that aren't named, such as most elements' outer s, or in no orbital, as between the atoms. Most metals' empty p shells aren't projected on, so their neighbours' counts and shares take in part of that weight.", "These states are calculated without spin–orbit coupling, which would split In 5p."], "caution": "The crystal's structure or ground state is in some doubt; see the notes after the results.", "structure": {"origin_choice": 2, "cell": {"a": 3.765, "b": 5.019, "c": 7.248}, "sites": [["Ni", "2a", 0.25, 0.25, 0.0771], ["Ni", "4e", 0.25, 0.5003, 0.765], ["In", "2a", 0.25, 0.25, 0.4441], ["As", "2b", 0.25, 0.75, 0.122]], "relaxed_in": "r²SCAN", "starting_structure": "a calculated one from the Open Quantum Materials Database"}, "values": {"filled_shells": {"Ni 3d": {"electrons_per_atom": 8.9, "centre_eV": -2.0, "lower_mark_eV": -3.9, "upper_mark_eV": -0.8}, "In 5s": {"electrons_per_atom": 1.2, "centre_eV": -6.03, "lower_mark_eV": -8.6, "upper_mark_eV": -2.7}, "In 5p": {"electrons_per_atom": 2.2, "centre_eV": -3.63, "lower_mark_eV": -8.3, "upper_mark_eV": -1.0}, "As 4s": {"electrons_per_atom": 1.7, "centre_eV": -12.4, "lower_mark_eV": -13.8, "upper_mark_eV": -5.8}, "As 4p": {"electrons_per_atom": 3.7, "centre_eV": -5.22, "lower_mark_eV": -7.6, "upper_mark_eV": -1.8}}, "states_at_the_fermi_level_per_eV_per_atom": 0.5, "mean_states_per_eV_per_atom_in_ranges_from_the_fermi_level": {"−1.5 to 0 eV": 1.46, "−0.3 to 0 eV": 0.61, "0 to 0.3 eV": 0.5, "0 to 1.5 eV": 0.4}, "shares_at_the_fermi_level_percent": {"Ni 3d": 67, "As 4p": 13, "In 5p": 9, "In 5s": 3, "As 4s": 2, "the rest": 6}, "states_at_the_fermi_level_per_eV_per_atom_of_its_element": {"Ni 3d": 0.56, "In 5s": 0.071, "In 5p": 0.21, "As 4s": 0.049, "As 4p": 0.32}}, "ground_state": {"method": "r²SCAN", "program": "our DFT code", "energy_above_hull_meV_per_atom": 25, "magnetic_order": "none"}, "notes_on_the_results": {"notes": ["Within 1.5 eV of the Fermi level the density of states, per eV and atom and averaged over about 0.1 eV, is highest (3.07) at −1.20 eV. It stays above half of that from −1.48 to −0.78 eV. Within 1.5 eV of the Fermi level it is lowest (0.34) at +0.70 eV.", "The remaining notes are on the crystal's structure and ground state.", "Another structure of this formula, one from OQMD in space group P2_1/m, lies 7 meV per atom below the crystal."]}, "run_times": {"this_property": ["Our DFT code, r²SCAN single point with density of states (10 atoms, 350 k-points, 1,989-point k-mesh for the density of states): 15 s on 16 vCPUs (AMD EPYC)."]}}